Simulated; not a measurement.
{"formula": "NiTi2Te4", "space_group": "C2/m", "property": "Bader charges", "method": {"name": "r²SCAN, with Bader's analysis of the density", "program": "our DFT code", "known_error": "In our tests on over 100 crystals, our DFT code's and VASP's mean charges of an element differed by 0.01 e in the median, and by about 0.3 e at most, in perchlorates, where our DFT code's match a calculation with all the electrons."}, "notes": ["A Bader charge is not an oxidation state: in a salt it's usually smaller, and in an alloy it also counts how the atoms share the space.", "Our own script averages the atoms' charges, and gives any maximum of the density on a bond between two like atoms of a non-metal or metalloid to those atoms.", "Electrons between the atoms, as in an electride, count as an atom's unless the density has a maximum there.", "The values leave out spin–orbit coupling.", "The remaining notes are on the crystal's structure and ground state.", "r²SCAN can give a metal moments that are too large, or that the real one lacks, and can choose the wrong order."], "values": {"mean_charges_e": {"Ni": 0.24, "Ti": 1.43, "Te": -0.78}, "mean_basin_volumes_Å3": {"Ni": 12.9, "Ti": 11.3, "Te": 32.0}}, "structure": {"cell": {"a": 14.19, "b": 3.869, "c": 6.71, "beta": 117.49}, "sites": [["Ni", "2a", 0, 0, 0], ["Ti", "4i", 0.2511, 0, 0.2672], ["Te", "4i", 0.1138, 0, 0.4503], ["Te", "4i", 0.378, 0, 0.0424]], "relaxed_in": "r²SCAN", "starting_structure": "a calculated one from the Alexandria database"}, "ground_state": {"method": "r²SCAN", "program": "our DFT code", "energy_above_hull_meV_per_atom": 92, "magnetic_order": "ferrimagnetic"}, "run_times": {"this_property": ["Our DFT code, r²SCAN single point with Bader charges (7 atoms, 640 k-points, spin-polarised): 45 s on 16 vCPUs (AMD EPYC)."]}}